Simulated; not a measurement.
{"formula": "RbLuSe4", "space_group": "P4/nbm", "property": "spin–orbit splittings at the band edges", "method": {"name": "r²SCAN with spin–orbit coupling", "program": "dft", "known_error": "In our tests on 11 semiconductors with no atom heavier than tellurium, r²SCAN's split-off energies were typically 5% under the measured ones (in Carrier and Wei, arXiv:cond-mat/0403409), while its gaps are usually too narrow, and its spin splittings have had only one test against measurement (Sakano et al., arXiv:1205.3005)."}, "notes": ["The bands, and so the gap, were made self-consistent with spin–orbit coupling, with no atom moved.", "The crystal has an inversion, which with time reversal keeps every level twofold, so no band's spins are split.", "Coordinates of k are in the reciprocal axes of the conventional cell."], "caution": "The crystal's structure or ground state is in some doubt; see the notes after the results.", "values": {"r²SCAN_gap_without_the_coupling_eV": 0.65, "r²SCAN_gap_with_the_coupling_eV": 0.63, "valence_top_at": "Γ", "conduction_bottom_at": "near k = (0.28, 0.27, 0.01)", "valence_spin_splitting_meV": 0, "valence_spin_splitting_coefficient_α_eV_Å": 0, "conduction_spin_splitting_meV": 0, "conduction_spin_splitting_coefficient_α_eV_Å": 0}, "structure": {"origin_choice": 2, "cell": {"a": 6.183, "c": 8.446}, "sites": [["Rb", "2a", 0.25, 0.25, 0], ["Lu", "2b", 0.25, 0.25, 0.5], ["Se", "8m", 0.1125, 0.8875, 0.303]], "relaxed_in": "r²SCAN+rVV10", "starting_structure": "a guess, made by putting other elements into a structure that a learned potential had relaxed, and scaling its cell"}, "ground_state": {"method": "r²SCAN+rVV10", "program": "dft", "energy_above_hull_meV_per_atom": 8, "magnetic_order": "none"}, "notes_on_the_results": {"notes": ["Without the coupling, neither edge is a threefold level that lies clear of the other bands, so no split-off energy is given.", "The remaining notes are on the crystal's structure and ground state.", "At its size, the gap in r²SCAN+rVV10 is typically 20 to 40% too narrow, by our tests, and can be under half the real one."]}, "run_times": {"this_property": ["r²SCAN single point, 2 runs (12 atoms): 12 s (36 k-points) and 25 s (108 k-points) on 4 vCPUs (Intel Xeon).", "r²SCAN single point with band energies (12 atoms, 72 k-points, bands at 62 k-points): 16 s on 16 vCPUs (Intel Xeon).", "r²SCAN single point with band energies, 2 runs (12 atoms, 72 k-points): 23 s (bands at 11 k-points) and 26 s (bands at 14 k-points) on 4 vCPUs (Intel Xeon).", "r²SCAN+SOC single point with band energies (12 atoms, 54 k-points, with a search for the band edges over many further k-points): 19 s on 16 vCPUs (Intel Xeon).", "Together these used 15 vCPU-minutes."]}}